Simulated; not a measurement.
{"formula": "CaYbFeN2", "space_group": "C2/m", "property": "band gap", "method": {"name": "HSE06, without phonons or spin–orbit coupling", "program": "dft", "known_error": "In our tests on 44 magnetic insulators of 3d metals, HSE06 missed the measured gap, mostly an edge of absorption, by 0.7 eV on average, and was usually too wide."}, "notes": ["Whether the gap is direct is judged in the zone of the magnetic cell, which is twice as large as the crystal's primitive cell and folds its bands.", "HSE06 can open a false gap in a magnetic chalcogenide, pnictide or intermetallic compound of V, Cr, Fe, Co or Ni that is really a metal, or make a real gap far too wide: in one of our tests three times the measured one.", "HSE06 with spin–orbit coupling isn't set up here for magnets.", "Spin–orbit coupling, which is left out, splits a partly filled f shell, and may change this gap markedly.", "The remaining notes are on the crystal's structure and ground state.", "r²SCAN binds trivalent Yb too weakly, by about 0.6 eV for each Yb atom beyond its usual error, and divalent YbCl₂ by 0.4, in our tests against measurement. It also puts Yb's filled 4f levels too high, which narrows the gap of a compound of divalent Yb or closes it.", "r²SCAN can give a metal moments that are too large, or that the real one lacks, and can choose the wrong order.", "r²SCAN puts the magnetic metals Cr, Fe and Co too low in energy beside many of their compounds, so this crystal's energy above the hull may be too high."], "caution": "The crystal's structure or ground state is in some doubt; see the notes after the results.", "values": {"band_gap_eV": 0.48, "gap_type": "indirect", "least_direct_gap_eV": 0.76, "band_gap_with_spin_orbit_eV": null}, "structure": {"cell": {"a": 10.723, "b": 4.927, "c": 6.507, "beta": 119.14}, "sites": [["Ca", "4i", 0.0373, 0, 0.2706], ["Yb", "4i", 0.3233, 0, 0.9031], ["Fe", "4i", 0.3701, 0, 0.3843], ["N", "4i", 0.1912, 0, 0.108], ["N", "4i", 0.4844, 0, 0.7164]], "relaxed_in": "r²SCAN", "starting_structure": "a calculated one from the Open Quantum Materials Database"}, "ground_state": {"method": "r²SCAN", "program": "dft", "energy_above_hull_meV_per_atom": 91, "band_gap_eV": 0.0, "band_gap_with_spin_orbit_eV": 0.0, "magnetic_order": "antiferromagnetic"}, "notes_on_the_results": {"notes": ["The remaining notes are on the crystal's structure and ground state.", "Without a U, r²SCAN may turn an insulating nitride with moments into a metal: in our tests HSE06 opened a gap of over 0.3 eV in 12 of 40 such metals.", "Spin–orbit coupling takes the ground state's density of states at the Fermi level from 0.68 to 1.14 per eV per atom. So large a change may come from a sharp peak, and is then unreliable."]}, "run_times": {"this_property": ["HSE06 single point with band energies, 3 runs (20 atoms, 48 k-points, spin-polarised): from 24 min (bands at 5 k-points) to 31 min (bands at 9 k-points) on 16 vCPUs (Intel Xeon), summing to 83 min.", "PBEsol+U single point, 2 runs (20 atoms, 12 k-points, spin-polarised): 35 to 62 s each on 4 vCPUs (Intel Xeon).", "PBEsol+U search for the lowest filling of the orbitals (20 atoms, 12 k-points, spin-polarised, light settings): 66 s on 4 vCPUs (Intel Xeon).", "Together these used 22 vCPU-hours."]}}